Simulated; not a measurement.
{"formula": "MgZnSe2", "space_group": "Pmc2_1", "property": "piezoelectric response", "method": {"name": "r²SCAN+rVV10, from the Berry phases and stresses of strained cells, the Born charges and the vibrations at Γ, at 0 K, with the response to a field in r²SCAN", "program": "dft", "known_error": "In our tests of r²SCAN on three crystals like wurtzite, d₃₃ was 2 to 20% from the measured one, and a soft crystal's coefficients, or those whose electrons' and atoms' parts largely cancel, can be much further off."}, "notes": ["The coefficients are the independent ones of one domain, in Voigt's notation, with x along a and y in the plane of a and b. e is for a held strain, and d for a free crystal.", "The remaining notes are on the crystal's structure and ground state.", "The gap in r²SCAN+rVV10 is typically 20 to 30% too narrow, by our tests."], "structure": {"cell": {"a": 4.081, "b": 7.11, "c": 6.685}, "sites": [["Mg", "2a", 0, 0.1706, 0], ["Zn", "2b", 0.5, 0.3363, 0.4994], ["Se", "2a", 0, 0.1738, 0.3841], ["Se", "2b", 0.5, 0.3436, 0.8662]], "relaxed_in": "r²SCAN+rVV10", "starting_structure": "a calculated one from the Alexandria database"}, "values": {"largest_longitudinal_e_C_per_m2": 0.26, "largest_longitudinal_d_pC_per_N": 4.5, "largest_shear_d_pC_per_N": 8.2, "size_of_hydrostatic_d_pC_per_N": 0.3, "largest_longitudinal_g_mV_m_per_N": 60.9, "largest_thickness_coupling_k2_percent": 0.9, "largest_shear_thickness_coupling_k2_percent": 1.9, "largest_clamped_film_e31f_C_per_m2": 0.26, "largest_harvesting_figure_GPa": 1.0, "e_C_per_m2": {"e15": -0.14, "e24": -0.13, "e31": -0.14, "e32": -0.16, "e33": 0.26}, "d_pC_per_N": {"d15": -8.2, "d24": -6.5, "d31": -2.1, "d32": -2.8, "d33": 4.5}, "elastic_constants_GPa": {"C11": 89.1, "C12": 45.7, "C13": 37.2, "C22": 89.3, "C23": 40.4, "C33": 100, "C44": 19.3, "C55": 17.4, "C66": 18.7}}, "ground_state": {"method": "r²SCAN+rVV10", "program": "dft", "energy_above_hull_meV_per_atom": 27, "magnetic_order": "none"}, "notes_on_the_results": {"notes": ["The longitudinal e is largest in size along c, at +0.26 C/m². Of that, −0.58 comes from the electrons with the atoms held, and +0.84 from the atoms' shifts.", "A plate's most nearly longitudinal thickness vibration has a coupling k² of up to 0.9%, with the plate's normal along c. Along it, the static permittivity with the cell held is 8.1, and the stiffness against stretching is 100 GPa. A shear thickness vibration's k² is up to 1.9%, with the normal along (x, y, z) = (0.00, 0.53, 0.85). Its motion is along (x, y, z) = (0.00, 0.89, −0.45), with an e of 0.18 C/m² in size and a stiffness at zero field of 25.1 GPa. The static permittivity along that normal is 8.0.", "In a film that its substrate holds in the plane, the transverse coefficient e₃₁,f, which is the charge on its faces for a stretch in the plane, is up to 0.26 C/m² in size, with the film's normal along c. With that normal, e₃₁,f is −0.26 C/m² for a stretch along (x, y, z) = (0.00, 1.00, 0.00), against −0.24 for one across that. Of the −0.26, +0.53 comes from the electrons with the atoms held, and −0.79 from the atoms' shifts, to which the vibration at 212 cm⁻¹ (59% Se and 40% Zn, by kinetic energy) gives −0.49. The harvesting figure e₃₁,f²/ε is up to 1.0 GPa, with the normal along c, where the film's relative permittivity is 8.2.", "In size, the largest longitudinal d is 4.5 pC/N, along c. The largest voltage coefficient g of a plate with electrodes on its faces, which is d over the free crystal's permittivity, both along its normal, is 60.9 mV m/N, along c. The largest shear coefficient of any cut is 8.2 pC/N in size, with the field along a, and the shear in a plane that contains the field. The hydrostatic coefficient, which is the polarisation that an equal pressure on all sides gives, is 0.3 pC/N in size. For a field along the polar axis, in whichever sense gives the larger result, the least of the three principal strain coefficients is −2.8 pC/N."]}, "run_times": {"this_property": ["r²SCAN+rVV10 finite-difference Γ-point phonons with their ground state (8 atoms, 90 k-points): 51 s on 16 vCPUs (AMD EPYC).", "r²SCAN DFPT permittivity and Born charges with their ground state (8 atoms, 90 k-points, further k-points of its own for the field's response): 32 s on 16 vCPUs (AMD EPYC).", "r²SCAN+rVV10 single point with Berry-phase polarisation, 7 runs (8 atoms, 96 k-points): 47 to 59 s each on 4 vCPUs (AMD EPYC), summing to 6.0 min.", "Together these used 46 vCPU-minutes."]}}